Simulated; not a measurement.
{"layers_of": "CO", "formula": "CO", "series": "Only the coverage changes.", "face": "CoSi(100)", "about": "Part of a network of reactions for the thermal atomic layer deposition of CoSi on itself. The slab was cut from the crystal at rev-vdW-DF2's lattice (a = 4.419 Å), and is 7.5 Å thick, with its lowest 50% of atoms held and Co and Si outermost. In rev-vdW-DF2 it had the lowest surface energy, by only 1 to 3%, of 29 endings of 6 low-index faces that aren't polar, each in its smallest cell, at chemical potentials midway between those of the film's equilibria with its two neighbouring solids. In rev-vdW-DF2's tests of this slab with Cl, CO and an adatom, a finer k-mesh than the energies' moved an energy of adsorption by up to 0.008 eV (0.5%), a wider cell (where the site was the same) by 0.005 eV (0.3%), and more held layers by 0.01 eV (0.7%), where the percentages are of those energies' mean size. The clean slab has no moment in rev-vdW-DF2, but r²SCAN+rVV10 has a magnetic state that is 20 meV an atom lower, which isn't used.", "method": "Plane-wave PAW DFT in our DFT code. rev-vdW-DF2 made the structures and vibrations, from starts that learned potentials proposed, and r²SCAN+rVV10, optB88-vdW and RPBE are single points on those structures. optB88-vdW is close kin to rev-vdW-DF2, so their agreement shows little. RPBE has no dispersion, so it binds large fragments too weakly, to the slab and to each other. A star marks what is adsorbed. Energies are electronic, with no zero-point energy unless they say so. PET-MAD ran with D3 dispersion. The slab is Co48Si48, with its lowest 48 atoms held, in a cell of 1.17 nm² by 25 Å, with a dipole correction. Its k-mesh is 2×2 shifted for structures and 3×3 for energies, which are extrapolated from a Gaussian smearing of 0.2 eV. Each energy had a search for lower electronic states. rev-vdW-DF2's also tested for a magnet, and the other methods have spin only where it found one. Each layer is the lowest that was found with every copy whole and touching the slab, and with no atom of the slab over about 1.8 Å from its site. It has to repeat with the cell, so an order that doesn't fit is missed. Copies may not come within bonding distance, of about 1.25 single bonds, except by metal, Si or B atoms, or as bare P. Nothing here tests a layer against breaking up, or against a compound of the film.", "known_errors": ["Against 9 binding energies of H, O and small molecules on Ru, Rh and Ir, derived from measurements, the mean absolute error was 0.33 eV (29% of the mean size) in rev-vdW-DF2, 0.49 (43%) in r²SCAN+rVV10, 0.33 (29%) in optB88-vdW and 0.29 (25%) in RPBE. In rev-vdW-DF2, all of them were too strong. RPBE's error is mostly that of NH₃ and two alkanes, which it binds too weakly or not at all. In rev-vdW-DF2, 7 differences between them of over 0.2 eV (0.61 on average) were 25% off, and 100% had the right sign. So rev-vdW-DF2 missed our pass mark (0.2 eV and 25%, with differences under 50% off and 85% right in sign). Trends between faces are barely tested. No measured case had a halogen, a precursor or a large ligand, or was on Mo or a compound.", "Against the 7 densest layers seen in vacuum on Ru and Rh, the mean absolute error was 0.10 of a layer (17% of the mean size) in rev-vdW-DF2, 0.14 (23%) in r²SCAN+rVV10, 0.10 (17%) in optB88-vdW and 0.08 (14%) in RPBE. Ours end where one more molecule binds by under 30 kT, partly at assumed temperatures, and Cl's and Br's were 56% and 31% too dense in rev-vdW-DF2, though slow sticking may limit the measured ones. Against 2 measured falls of binding with coverage on Ru, the mean absolute error was 0.18 eV (41% of the mean size) in rev-vdW-DF2, 0.15 (34%) in r²SCAN+rVV10, 0.18 (40%) in optB88-vdW and 0.07 (16%) in RPBE. So rev-vdW-DF2 met our pass mark (20% in the layers, and 0.2 eV and 50% in the falls). No measured case was of a large ligand, or on Mo or a compound.", "For 42 random fragments and faces, a search twice as long from another seed differed by 0.010 eV a copy on average over 216 counts (4% of their mean change with coverage), and 0.24 at worst, where no atom of the slab had moved by over 0.8 Å. Where one had, it was 0.037 eV a copy on average over 69 counts (11% of their mean change with coverage), and 0.23 at worst.", "In 54 random cases with no spin in the narrower cells, VASP's r²SCAN+rVV10 gave the changes in a copy's mean energy with coverage within 0.011 eV of this program's on average (2.4% of their mean size), and 0.05 eV at worst."], "search": "At each count the learned potential PET-MAD began 64 to 112 relaxations, of ordered and random arrangements and of changes to the lowest. Another learned potential also ranked the lowest, with short anneals. DFT relaxed up to 4 of each count, and a lower one may exist.", "reaction": "CO(g) → CO*", "how_to_read": "A further copy's energy is the mean for those added since the row before. Structures have z from the clean slab's highest atom. Only the last listed copy vibrates, with everything else still, and it needn't be a typical one.", "clean_face_in_rev-vdW-DF2": {"sides_Å": [[12.5, 0.0], [-3.12, 9.37]], "repeats_of_its_smallest_cell": 6, "work_function_eV": 4.79, "highest_atoms_Å": "Si 7.82 3.70 -2.17; Si 10.94 0.57 -2.17; Si 1.57 3.70 -2.17; Si 4.69 0.57 -2.17; Si 4.69 6.82 -2.17; Si -1.56 6.82 -2.17; Co 5.61 4.66 -2.16; Co 8.74 1.54 -2.16; Co -0.64 4.66 -2.16; Co 2.48 1.54 -2.16; Co 2.48 7.79 -2.16; Co 8.73 7.79 -2.16; Co 4.73 2.49 -0.87; Co 4.74 8.74 -0.87; Co 10.98 2.49 -0.86; Co -1.52 8.74 -0.87; Co 1.61 5.62 -0.87; Co 7.86 5.61 -0.87; Si 6.86 1.55 -0.64; Si 6.86 7.79 -0.64; Si 0.61 1.55 -0.64; Si 0.61 7.80 -0.64; Si 3.73 4.67 -0.64; Si 9.98 4.67 -0.64; Si 6.35 4.07 0.00; Si 9.47 0.95 0.00; Si 0.10 4.08 0.00; Si 3.22 0.95 0.00; Si 3.22 7.20 0.00; Si 9.47 7.20 0.00; Co 8.46 3.07 -0.07; Co 8.46 9.32 -0.07; Co 2.21 3.08 -0.07; Co 2.21 9.33 -0.07; Co 5.34 6.20 -0.07; Co -0.91 6.20 -0.07"}, "layers": [{"copies": 1, "per_nm²": 0.9, "each_further_copy_eV": {"rev-vdW-DF2": -2.08, "r²SCAN+rVV10": -2.26, "optB88-vdW": -2.04, "RPBE": -1.72, "range": "0.54 eV, 27% of their mean size (0.22 eV without RPBE)", "signs": "agree"}, "in_rev-vdW-DF2": {"copies_by_their_bonds": {"C to 1 Co": 1}, "bonds_to_the_slab_Å": {"C–Co": "1.75"}, "mean_bader_charge_e": -0.23, "work_function_eV": 5.02, "largest_move_of_a_slab_atom_Å": 0.16, "the_last_copy's_wavenumbers_cm-1": "53 62 427 440 448 1984", "structure_Å": "C 11.68 0.00 1.82; O 11.73 0.10 2.97"}}, {"copies": 4, "per_nm²": 3.4, "each_further_copy_eV": {"rev-vdW-DF2": -2.09, "r²SCAN+rVV10": -2.28, "optB88-vdW": -2.06, "RPBE": -1.72, "range": "0.56 eV, 27% of their mean size (0.22 eV without RPBE)", "signs": "agree"}, "mean_of_all_copies_eV": {"rev-vdW-DF2": -2.09, "r²SCAN+rVV10": -2.27, "optB88-vdW": -2.05, "RPBE": -1.72}, "in_rev-vdW-DF2": {"copies_by_their_bonds": {"C to 1 Co": 4}, "bonds_to_the_slab_Å": {"C–Co": "1.75"}, "to_the_nearest_other_copy_Å": "4.42", "mean_bader_charge_e": -0.22, "work_function_eV": 5.53, "largest_move_of_a_slab_atom_Å": 0.17, "the_last_copy's_wavenumbers_cm-1": "52 61 427 435 446 1994", "structure_Å": "C -0.80 6.25 1.83; O -0.74 6.35 2.98; C 5.45 6.26 1.83; O 5.52 6.36 2.98; C 8.58 9.39 1.83; O 8.65 9.49 2.98; C 2.33 9.38 1.83; O 2.39 9.48 2.98"}}, {"copies": 6, "per_nm²": 5.1, "each_further_copy_eV": {"rev-vdW-DF2": -2.1, "r²SCAN+rVV10": -2.28, "optB88-vdW": -2.07, "RPBE": -1.71, "range": "0.57 eV, 28% of their mean size (0.21 eV without RPBE)", "signs": "agree"}, "mean_of_all_copies_eV": {"rev-vdW-DF2": -2.09, "r²SCAN+rVV10": -2.28, "optB88-vdW": -2.06, "RPBE": -1.71}, "in_rev-vdW-DF2": {"copies_by_their_bonds": {"C to 1 Co": 6}, "bonds_to_the_slab_Å": {"C–Co": "1.76"}, "to_the_nearest_other_copy_Å": "4.38 to 4.42", "mean_bader_charge_e": -0.21, "work_function_eV": 5.75, "largest_move_of_a_slab_atom_Å": 0.19, "the_last_copy's_wavenumbers_cm-1": "53 59 424 436 444 1996", "structure_Å": "C 5.48 6.27 1.84; O 5.57 6.39 2.98; C 11.73 0.02 1.84; O 11.83 0.14 2.98; C 2.37 3.16 1.84; O 2.47 3.30 2.98; C 5.49 0.02 1.84; O 5.58 0.15 2.98; C 8.61 3.15 1.84; O 8.70 3.28 2.98; C -0.76 6.27 1.84; O -0.67 6.40 2.98"}}, {"copies": 7, "per_nm²": 6.0, "each_further_copy_eV": {"rev-vdW-DF2": -0.65, "r²SCAN+rVV10": -0.75, "optB88-vdW": -0.57, "RPBE": 0.0, "range": "0.75 eV, 152% of their mean size (0.18 eV without RPBE)", "signs": "too near zero to tell"}, "mean_of_all_copies_eV": {"rev-vdW-DF2": -1.89, "r²SCAN+rVV10": -2.06, "optB88-vdW": -1.85, "RPBE": -1.47}, "in_rev-vdW-DF2": {"copies_by_their_bonds": {"C to 1 Co": 7}, "bonds_to_the_slab_Å": {"C–Co": "1.75 to 1.76"}, "to_the_nearest_other_copy_Å": "2.98 to 3.98", "mean_bader_charge_e": -0.22, "work_function_eV": 5.8, "largest_move_of_a_slab_atom_Å": 0.36, "the_last_copy's_wavenumbers_cm-1": "52 85 422 433 443 1994", "structure_Å": "C 11.74 0.04 1.83; O 11.84 0.16 2.97; C 5.47 0.02 1.83; O 5.54 0.13 2.97; C -1.09 6.24 1.86; O -1.24 6.34 3.00; C 5.47 6.24 1.83; O 5.53 6.34 2.98; C 8.62 3.15 1.83; O 8.72 3.28 2.98; C 1.77 5.73 1.23; O 1.86 5.79 2.39; C 2.29 2.80 1.85; O 2.33 2.68 3.00"}}, {"copies": 10, "per_nm²": 8.5, "each_further_copy_eV": {"rev-vdW-DF2": -0.51, "r²SCAN+rVV10": -0.6, "optB88-vdW": -0.5, "RPBE": 0.09, "range": "0.69 eV, 162% of their mean size (0.10 eV without RPBE)", "signs": "differ, but only by RPBE's"}, "mean_of_all_copies_eV": {"rev-vdW-DF2": -1.47, "r²SCAN+rVV10": -1.62, "optB88-vdW": -1.44, "RPBE": -1.0}, "in_rev-vdW-DF2": {"copies_by_their_bonds": {"C to 1 Co": 7, "C to 1 Si": 2, "C to 1 Co and 1 Si": 1}, "bonds_to_the_slab_Å": {"C–Co": "1.75 to 1.97", "C–Si": "1.88 to 1.92"}, "to_the_nearest_other_copy_Å": "2.90 to 3.34", "mean_bader_charge_e": -0.31, "work_function_eV": 5.84, "largest_move_of_a_slab_atom_Å": 0.36, "the_last_copy_is_bonded": "C to 1 Si", "the_last_copy's_wavenumbers_cm-1": "83 95 303 339 379 1998", "structure_Å": "C 5.44 5.90 1.83; O 5.47 5.77 2.98; C -0.80 5.96 1.82; O -0.76 5.84 2.97; C 2.10 9.62 1.79; O 2.00 9.88 2.92; C 8.41 9.62 1.79; O 8.38 9.87 2.91; C 8.59 3.12 1.82; O 8.67 3.19 2.97; C 4.90 8.86 1.22; O 5.00 8.91 2.38; C 8.85 6.75 1.81; O 8.47 6.53 2.87; C 2.13 -0.17 1.08; O 1.95 -0.49 2.21; C 2.32 3.21 1.81; O 2.40 3.29 2.96; C 2.54 6.74 1.78; O 2.18 6.56 2.85"}}, {"copies": 12, "per_nm²": 10.2, "each_further_copy_eV": {"rev-vdW-DF2": -0.39, "r²SCAN+rVV10": -0.5, "optB88-vdW": -0.37, "RPBE": 0.24, "range": "0.74 eV, 197% of their mean size (0.13 eV without RPBE)", "signs": "differ, but only by RPBE's"}, "mean_of_all_copies_eV": {"rev-vdW-DF2": -1.29, "r²SCAN+rVV10": -1.43, "optB88-vdW": -1.26, "RPBE": -0.79}, "in_rev-vdW-DF2": {"copies_by_their_bonds": {"C to 1 Co": 8, "C to 1 Si": 4}, "bonds_to_the_slab_Å": {"C–Co": "1.75 to 1.76", "C–Si": "1.88 to 1.89"}, "to_the_nearest_other_copy_Å": "2.82 to 2.94", "mean_bader_charge_e": -0.3, "work_function_eV": 5.71, "largest_move_of_a_slab_atom_Å": 0.35, "the_last_copy_is_bonded": "C to 1 Si", "the_last_copy's_wavenumbers_cm-1": "84 103 302 341 389 1993", "structure_Å": "C 8.63 9.31 1.81; O 8.72 9.35 2.97; C -0.79 6.17 1.82; O -0.75 6.19 2.97; C 1.93 3.14 1.83; O 1.73 3.20 2.97; C 2.38 9.31 1.81; O 2.47 9.35 2.97; C 4.77 2.73 1.21; O 4.84 2.84 2.36; C 8.82 6.50 1.70; O 8.48 6.15 2.74; C 2.57 6.50 1.70; O 2.23 6.15 2.74; C 11.02 2.73 1.21; O 11.09 2.84 2.36; C 5.73 9.71 1.77; O 5.43 9.39 2.83; C 8.18 3.14 1.83; O 7.98 3.20 2.97; C 5.46 6.17 1.82; O 5.50 6.19 2.97; C 2.61 0.33 1.77; O 2.31 0.01 2.83"}}, {"copies": 14, "per_nm²": 11.9, "each_further_copy_eV": {"rev-vdW-DF2": 0.32, "r²SCAN+rVV10": 0.21, "optB88-vdW": 0.4, "RPBE": 1.21, "range": "1.00 eV, 187% of their mean size (0.19 eV without RPBE)", "signs": "agree"}, "mean_of_all_copies_eV": {"rev-vdW-DF2": -1.06, "r²SCAN+rVV10": -1.2, "optB88-vdW": -1.03, "RPBE": -0.51}, "in_rev-vdW-DF2": {"copies_by_their_bonds": {"C to 1 Co": 8, "C to 1 Si": 4, "C to 1 Co and 1 Si": 2}, "bonds_to_the_slab_Å": {"C–Co": "1.74 to 1.94", "C–Si": "1.88 to 1.91"}, "to_the_nearest_other_copy_Å": "2.31 to 2.71", "mean_bader_charge_e": -0.35, "work_function_eV": 5.91, "largest_move_of_a_slab_atom_Å": 0.33, "the_last_copy_is_bonded": "C to 1 Co", "the_last_copy's_wavenumbers_cm-1": "144 247 419 431 450 1940", "structure_Å": "C 2.42 7.04 1.73; O 1.98 7.01 2.79; C 2.61 4.07 1.68; O 2.90 4.51 2.71; C 8.68 7.04 1.74; O 8.24 7.02 2.80; C 8.85 4.08 1.68; O 9.13 4.51 2.71; C 5.18 0.26 1.79; O 5.05 0.45 2.92; C 11.44 0.26 1.79; O 11.30 0.46 2.92; C 8.75 1.77 1.53; O 8.65 1.68 2.71; C 2.50 1.77 1.53; O 2.40 1.68 2.71; C 4.75 8.70 1.16; O 4.76 8.63 2.32; C 5.45 6.06 1.80; O 5.53 6.03 2.95; C 5.96 3.40 1.83; O 5.86 3.04 2.91; C -0.81 6.06 1.80; O -0.73 6.02 2.95; C -0.28 3.40 1.83; O -0.37 3.05 2.92; C -1.49 8.70 1.16; O -1.48 8.63 2.32"}}, {"copies": 16, "per_nm²": 13.7, "each_further_copy_eV": {"rev-vdW-DF2": 0.52, "r²SCAN+rVV10": 0.46, "optB88-vdW": 0.62, "RPBE": 1.54, "range": "1.08 eV, 138% of their mean size (0.16 eV without RPBE)", "signs": "agree"}, "mean_of_all_copies_eV": {"rev-vdW-DF2": -0.87, "r²SCAN+rVV10": -0.99, "optB88-vdW": -0.82, "RPBE": -0.25}, "in_rev-vdW-DF2": {"copies_by_their_bonds": {"C to 1 Co": 7, "C to 1 Si": 4, "C to 1 Co and 1 Si": 2, "C to 2 Co": 2, "C to 2 Co and 1 Si": 1}, "bonds_to_the_slab_Å": {"C–Co": "1.74 to 2.07", "C–Si": "1.89 to 2.38"}, "to_the_nearest_other_copy_Å": "2.20 to 2.69", "mean_bader_charge_e": -0.34, "work_function_eV": 5.84, "largest_move_of_a_slab_atom_Å": 0.41, "the_last_copy_is_bonded": "C to 1 Co", "the_last_copy's_wavenumbers_cm-1": "147 243 406 424 462 1946", "structure_Å": "C 5.20 0.26 1.73; O 5.06 0.50 2.85; C 5.48 3.53 1.74; O 5.11 3.29 2.80; C 11.93 0.76 1.83; O 12.12 1.10 2.91; C 0.03 3.74 2.15; O 0.35 3.90 3.23; C 0.76 6.33 0.99; O 1.02 6.67 2.11; C 3.15 7.26 2.11; O 3.41 7.57 3.18; C 7.84 2.41 1.89; O 7.62 2.14 2.99; C 8.53 7.82 1.46; O 8.27 7.64 2.60; C 10.13 2.94 1.04; O 10.42 3.11 2.19; C 5.98 9.50 1.80; O 5.92 9.04 2.84; C 8.12 4.86 1.11; O 8.20 5.07 2.27; C -1.55 5.95 1.85; O -1.81 5.94 2.97; C 5.61 6.23 1.78; O 5.79 6.22 2.92; C 2.66 4.22 1.54; O 2.90 4.77 2.53; C 2.56 1.86 1.51; O 2.50 1.80 2.69; C -1.29 8.69 1.16; O -1.17 8.62 2.31"}}, {"copies": 17, "per_nm²": 14.5, "each_further_copy_eV": {"rev-vdW-DF2": 0.89, "r²SCAN+rVV10": 0.71, "optB88-vdW": 1.2, "RPBE": 2.08, "range": "1.37 eV, 112% of their mean size (0.49 eV without RPBE)", "signs": "agree"}, "mean_of_all_copies_eV": {"rev-vdW-DF2": -0.76, "r²SCAN+rVV10": -0.89, "optB88-vdW": -0.7, "RPBE": -0.11}, "in_rev-vdW-DF2": {"copies_by_their_bonds": {"C to 1 Co": 7, "C to 1 Co and 1 Si": 4, "C to 1 Si": 3, "C to 2 Co and 2 Si": 1, "C to 2 Co": 1, "C to 2 Co and 1 Si": 1}, "bonds_to_the_slab_Å": {"C–Co": "1.74 to 2.00", "C–Si": "1.87 to 2.41"}, "to_the_nearest_other_copy_Å": "1.84 to 2.73", "mean_bader_charge_e": -0.36, "work_function_eV": 5.98, "largest_move_of_a_slab_atom_Å": 0.29, "the_last_copy_is_bonded": "C to 1 Co and 1 Si", "the_last_copy's_wavenumbers_cm-1": "193 243 340 444 455 1768", "structure_Å": "C 4.73 -0.02 1.81; O 4.48 0.01 2.93; C 2.44 1.84 1.50; O 2.32 1.76 2.67; C 8.10 5.35 1.08; O 8.21 5.30 2.24; C 3.91 9.26 0.84; O 4.26 9.42 2.02; C 2.95 7.02 2.14; O 3.23 7.29 3.21; C 10.12 3.01 0.99; O 10.42 3.22 2.14; C 9.19 0.42 2.10; O 9.56 0.44 3.19; C 0.02 3.78 2.15; O 0.35 3.98 3.22; C -1.32 8.69 1.11; O -1.25 8.60 2.27; C 8.54 7.95 1.44; O 8.25 7.79 2.58; C 0.75 6.26 0.89; O 1.04 6.53 2.05; C -0.50 0.85 1.72; O -0.31 1.24 2.78; C -1.55 5.99 1.84; O -1.79 5.98 2.96; C 5.55 6.21 1.77; O 5.70 6.17 2.91; C 7.81 2.77 1.83; O 7.56 2.70 2.95; C 2.73 4.12 1.58; O 3.04 4.59 2.58; C 5.17 2.96 1.05; O 5.00 2.64 2.17"}}, {"copies": 18, "per_nm²": 15.4, "each_further_copy_eV": {"rev-vdW-DF2": 2.01, "r²SCAN+rVV10": 2.07, "optB88-vdW": 2.12, "RPBE": 3.0, "range": "0.99 eV, 43% of their mean size (0.11 eV without RPBE)", "signs": "agree"}, "mean_of_all_copies_eV": {"rev-vdW-DF2": -0.61, "r²SCAN+rVV10": -0.73, "optB88-vdW": -0.54, "RPBE": 0.06}, "in_rev-vdW-DF2": {"copies_by_their_bonds": {"C to 1 Co and 1 Si": 6, "C to 1 Co": 6, "C to 2 Co and 1 Si": 3, "C to 1 Si": 3}, "bonds_to_the_slab_Å": {"C–Co": "1.75 to 1.94", "C–Si": "1.91 to 2.41"}, "to_the_nearest_other_copy_Å": "2.09 to 2.58", "mean_bader_charge_e": -0.34, "work_function_eV": 5.91, "largest_move_of_a_slab_atom_Å": 0.29, "the_last_copy_is_bonded": "C to 1 Co", "the_last_copy's_wavenumbers_cm-1": "194 205 391 459 503 2015", "structure_Å": "C 3.99 0.24 1.57; O 3.89 0.12 2.74; C 5.12 5.56 1.77; O 5.09 5.34 2.90; C 6.26 0.40 1.66; O 6.68 0.64 2.70; C 2.17 4.76 0.98; O 2.42 5.04 2.13; C 7.76 5.94 1.08; O 7.65 5.96 2.24; C -1.62 9.06 1.08; O -1.73 9.09 2.24; C 2.89 7.07 2.17; O 3.07 7.40 3.25; C -0.23 3.95 2.17; O -0.06 4.27 3.25; C 9.14 0.82 2.17; O 9.32 1.15 3.25; C 9.39 3.53 1.65; O 9.81 3.76 2.70; C 11.54 1.64 0.98; O 11.79 1.91 2.13; C 5.29 7.89 0.98; O 5.54 8.16 2.13; C 0.01 6.65 1.66; O 0.43 6.89 2.70; C 8.25 8.69 1.77; O 8.21 8.46 2.90; C 10.24 6.49 1.57; O 10.14 6.37 2.74; C 7.11 3.36 1.57; O 7.02 3.25 2.74; C 4.63 2.81 1.08; O 4.52 2.84 2.24; C 2.00 2.44 1.77; O 1.97 2.21 2.90"}}], "denser_layers": "The search stopped once further copies bound over 3.5 eV more weakly than a lone one on PET-MAD. Beyond 14 in the cell further copies are unbound against CO(g) in every method, so those rows are forced packings. A real layer may saturate well before that.", "lower_structures": ["In rev-vdW-DF2, with 17 in the cell, a start in which two copies came within bonding distance ended 0.79 eV a cell lower, so that layer is at best metastable."], "whether_the_methods_agree_on_further_copies": {"margin_eV": 0.05, "on_each_member's_sign": {"agree": 7, "disagree": 2, "too_close_to_tell": 1}, "on_each_pair's_order": {"agree": 42, "disagree": 0, "too_close_to_tell": 3}}, "run_times": ["a search for a fragment's layers with the learned potential PET-MAD (132 atoms): 5,881 s on 16 vCPUs (AMD EPYC).", "anneals by molecular dynamics, and relaxations with a learned potential, and not DFT, 10 runs (98 to 132 atoms): 101 to 140 s each on one shared H100.", "relaxations with a learned potential, and not DFT, 10 runs (98 to 132 atoms): 1 to 11 s each on one shared H100.", "rev-vdW-DF2 relaxation of a slab in our DFT code, 41 runs (96 to 132 atoms): 26 to 924 s each on 16 vCPUs (AMD EPYC).", "rev-vdW-DF2 single point on a slab in our DFT code, with a search for lower electronic states, 12 runs (96 to 132 atoms): 18 to 770 s each on 16 vCPUs (AMD EPYC).", "r²SCAN+rVV10 single point on a slab in our DFT code, with a search for lower electronic states, 11 runs (96 to 132 atoms): 173 to 336 s each on 16 vCPUs (AMD EPYC).", "optB88-vdW single point on a slab in our DFT code, with a search for lower electronic states, 11 runs (96 to 132 atoms): 42 to 113 s each on 16 vCPUs (AMD EPYC, Intel Xeon).", "RPBE single point on a slab in our DFT code, with a search for lower electronic states, 11 runs (96 to 132 atoms): 36 to 94 s each on 16 vCPUs (AMD EPYC).", "rev-vdW-DF2 force constants of an adsorbate by finite differences in our DFT code, 10 runs (98 to 132 atoms): 264 to 388 s each on 16 vCPUs (AMD EPYC)."]}